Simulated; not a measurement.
{"formula": "Hg2SO4", "space_group": "P2/c", "property": "relaxed structure and ground state", "method": {"name": "r²SCAN+D3", "program": "dft", "in_general": "The crystal is relaxed with density functional theory in a plane-wave PAW code, using r²SCAN+D3, with spin. That is r²SCAN, a meta-GGA functional, with the D3(BJ) correction for dispersion forces. DFT starts from a learned potential's guess (PET-MAD or PET-OMat) where that lies near the starting structure, and from the starting structure too where the guess goes far. A few collinear magnetic orders are tried wherever a moment survives, and the relaxation keeps the starting symmetry unless such an order lowers it. All this is at 0 K, for perfectly ordered crystals, without zero-point energy, spin–orbit coupling or a Hubbard U. D3 adds an attraction between pairs of atoms, whose strength goes by their elements and their numbers of neighbours. It is used with Becke–Johnson damping and without its three-body term. D4 has one, but its pair terms differ too, since they depend on charges and have other fitted numbers. In the binding between layers, chains or molecules, that difference outweighed the triples in about half of 38 crystals that we compared. For some elements the pairs' strength can change abruptly with the number of neighbours, which put steps of up to 75 meV per atom in the energies of their measured crystals as we scaled the cells. Such steps turned up with Cr, Mn, Fe, Co, Ni, Ge, Mo, Tc, Ru, Pd, In, Sn, W, Re, Tl and Pb, though seldom with some of them."}, "values": {"volume_Å3_per_atom": 16.62, "density_g_per_cm3": 7.1, "formation_energy_eV_per_atom": -1.069, "band_gap_eV": 2.46, "least_direct_gap_eV": 3.23, "magnetic_order": "none"}, "structure": {"cell": {"a": 6.297, "b": 4.41, "c": 8.387, "beta": 92.39}, "sites": [["Hg", "4g", 0.3092, 0.0629, 0.0277], ["S", "2e", 0, 0.4371, 0.25], ["O", "4g", 0.0031, 0.2329, 0.1052], ["O", "4g", 0.1964, 0.3865, 0.7601]], "relaxed_in": "r²SCAN+D3", "starting_structure": "a measured one from the Crystallography Open Database", "before_relaxation": {"space_group": "P2/c", "cell": {"a": 6.277, "b": 4.429, "c": 8.36, "beta": 91.7}, "sites": [["Hg", "4g", 0.3068, 0.0529, 0.0203], ["S", "2e", 0, 0.4326, 0.25], ["O", "4g", 0.0038, 0.228, 0.1058], ["O", "4g", 0.1943, 0.3901, 0.7586]]}}, "measured": ["Measured at 295 K: a = 6.277 Å, b = 4.429 Å, c = 8.360 Å and β = 91.70° (Weil, Acta Crystallographica E, 2014; COD 2239823). The relaxed volume is 0.2% larger. In the measured cell, the relaxed fractional coordinates put every atom within 0.08 Å of its measured place."], "notes_on_the_results": {"notes": ["Relaxed Hg₂SO₄: space group P2/c, 14 atoms in the primitive cell, 16.62 Å³ per atom, 7.10 g/cm³", "Neighbours: Hg has 3 O (1 at 2.19, 1 at 2.57 and 1 at 2.73 Å) and 1 Hg at 2.53 Å [HgO₃, with angles of 69, 75 and 82°; 1 more O at 2.89 Å]. S has 4 O (2 at 1.46 and 2 at 1.51 Å). O1 has 1 S at 1.51 Å and 2 Hg at 2.19 and 2.57 Å. O2 has 1 S at 1.46 Å and 1 Hg at 2.73 Å (S–O–Hg 121°).", "The strongest bonds, judged by their lengths, form chains, and the shortest contact between those is Hg–O at 2.57 Å.", "Formation energy: −1.069 eV per atom, from solid Hg (space group R-3m), orthorhombic S₈ (space group Fddd) and O₂ molecules.", "Magnetism: no moments survive from a start with parallel spins.", "Band gap (r²SCAN+D3): 2.46 eV, indirect, from the zone-boundary point k = (0.5, 0.5, 0) to the zone-boundary point k = (0.5, 0, 0). The least direct gap is 3.23 eV, at a point near k = (0.5, 0.1, −0.02). Here k is in the reciprocal axes of the conventional cell."]}, "run_times": {"this_calculation": ["r²SCAN+D3 single point (14 atoms, 48 k-points, spin-polarised): 9 s on 4 vCPUs (AMD EPYC).", "r²SCAN+D3 relaxation, 2 runs (14 atoms): 6 s (168 k-points, 2 steps) and 8 s (48 k-points, 9 steps) on 16 vCPUs (AMD EPYC).", "r²SCAN+D3 single point with band energies (14 atoms, 48 k-points, bands at 98 k-points): 11 s on 16 vCPUs (Intel Xeon).", "r²SCAN+D3 single point with band energies, 2 runs (14 atoms, 48 k-points): 8 s (bands at 26 k-points) and 9 s (bands at 24 k-points) on 4 vCPUs (AMD EPYC).", "s-dftd3, D3 dispersion energies at several volumes (14 atoms): 1 s on 4 vCPUs (AMD EPYC).", "Together these used 8.5 vCPU-minutes."]}}